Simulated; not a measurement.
{"material": "amorphous SiO₂/largely crystalline HfO₂ with an oxide layer of 75% Sr and 25% Ti", "family": "dipole layers between amorphous silica and largely crystalline hafnia", "design": {"dopant": "Ti", "codopant": "Sr", "share": 75}, "added_cations_1e14_per_cm2": {"Sr": 5.44, "Ti": 1.81}, "method": "Learned potentials made this structure. NEP89 quenched the two films, and PET-MAD relaxed them, and then, with every mass set to 25 u, melted the middle of the stack at 5000 K, held it at 3200 K for 4.5 ps, cooled it to 1400 K in 9 ps and then to 100 K, and relaxed it. r²SCAN at 500 eV (PAW, Γ point, dipole correction) then relaxed it for up to 12 steps, towards 0.12 eV/Å. Atoms tagged 0 stayed where the potentials put them, and those tagged 2 moved as one body. The undoped stacks' and crystalline oxides' values were calculated beforehand in the DFT code, with the same PAW files. A threshold shift is the vacuum step of a blank, which is the same stack with a layer of HfO₂, less this stack's.", "check_against_measurements": "This method missed its check: for six elements, differences between mean shifts were 0.32 V off, where 0.25 was allowed and predicting no change gives 0.44. That supports a large change's direction, and not its size. The other quantities are unchecked. Measured with Sr alone, in other stacks: the most negative of five caps of unknown dose (Kirsch et al., Applied Physics Letters, 2008), whose shifts were 0.25 to 0.6 V in size (Sivasubramani et al., VLSI Symposium 2007). Measured with Ti alone, in other stacks: about +0.25 V for 1 nm of its oxide (Maeng et al., Applied Physics Letters 96, 082905, 2010).", "limits": "There is no silicon channel, gate metal or fixed charge, and the layer was put at the interface by hand. The potentials have no explicit long-range electrostatics. PET-MAD's energies favour large dipoles more than r²SCAN's do, so it probably exaggerates differences between layers. The slab's free faces can set its gap. The melt's height is fixed by an assumed volume for each oxide, which the added thickness mostly repeats.", "note": "This is one small glass. Its step scatters from glass to glass by 0.6 to 1.2 V, depending on the layer, so only the mean of many is a prediction. A state's shares are as the DFT code divides it among the atoms, and another division would give other shares.", "zero_of_the_shifts": "The blank only adds HfO₂ to HfO₂, which should shift nothing, yet its vacuum step lies 0.26 ± 0.05 V from that of the stack with no layer, for an unknown cause. So the zero of these shifts is unsure by about that much, and those from the blank were mostly more negative than the measured ones.", "threshold_shift_of_all_cells_V": {"mean": -0.927, "standard_error": 0.08, "cells": 128, "mean_from_the_stack_with_no_layer": -0.662}, "r2SCAN": {"vacuum_step_hafnia_less_silica_eV": -0.945, "slab_gap_eV": 3.796, "highest_filled_state_shares": {"O": 0.95, "Si": 0.02, "Hf": 0.01, "Sr": 0.01, "Ti": 0.01}, "lowest_empty_state_shares": {"O": 0.2, "Si": 0.01, "Hf": 0.03, "Sr": 0.01, "Ti": 0.76}, "threshold_shift_V": -0.681, "largest_force_left_eV_per_angstrom": 0.695, "dopants": {"Sr": {"effective_coordination_number": 4.96, "oxygen_bond_angstrom": 2.528, "share_of_its_oxygens_on_Si": 0.67, "share_of_its_oxygens_on_Hf": 0.46}, "Ti": {"effective_coordination_number": 4.16, "oxygen_bond_angstrom": 1.855, "share_of_its_oxygens_on_Si": 0.25, "share_of_its_oxygens_on_Hf": 0.62}}, "Si_O_Si_bridges": 41, "oxygens_on_one_Si": 14, "O_O_bonds": 0}, "structure_from_the_learned_potentials": {"cell_angstrom": [10.5, 10.5, 29.0], "elements": "O Si O O O O O O O O O O O Si Si Si O O Si Si O O O O Si Si O Si Si O Si O Si O O O O Si O Si Si O O O Si O O O O O Si O O O O O O O Si O Si O Si O O Si Si Si Si O O O O Hf O O O Hf O O O Hf O O Hf O O Hf Hf O O Hf O O O O Hf O O O O Hf Hf O Hf O Hf Hf O Hf O O O Hf O O Hf O O Hf O O O Hf Hf O Hf O O O O Hf Hf O O Hf O O O O O Hf O O O O O O O Sr Sr O Sr O Ti Sr Sr O Ti Sr O O", "tags": "100110001110111100110010000011100110110001111101011010011110000111001100121121222111221122211111122121222221211212221121221121112212211221112221111111111111111111", "positions_angstrom": [[4.268, 0.53, 12.824], [8.002, 7.991, 6.004], [7.133, 3.147, 7.375], [8.012, 6.5, 9.442], [1.61, 5.805, 10.576], [8.863, 3.274, 5.467], [6.727, 7.056, 5.617], [1.797, 2.548, 8.454], [9.577, 7.753, 13.684], [5.027, 5.563, 12.907], [3.605, 7.654, 10.0], [3.029, 1.208, 6.54], [2.623, 1.527, 14.505], [5.414, 10.102, 12.122], [0.859, 4.456, 11.226], [3.512, 5.837, 16.806], [7.755, 9.486, 5.342], [6.931, 1.698, 5.118], [5.932, 4.811, 11.87], [4.181, 1.226, 14.295], [6.109, 5.636, 7.75], [7.339, 0.576, 7.478], [0.469, 3.024, 10.435], [2.779, 5.827, 8.355], [5.842, 5.8, 6.163], [6.678, 1.872, 8.245], [9.803, 2.257, 7.923], [6.895, 0.259, 5.92], [4.609, 8.833, 9.413], [4.486, 4.603, 16.31], [8.795, 4.124, 12.431], [10.271, 7.116, 8.135], [10.006, 3.238, 6.604], [1.341, 8.312, 9.623], [5.823, 3.187, 11.686], [5.298, 10.439, 5.922], [7.482, 5.068, 12.424], [6.957, 2.073, 11.35], [10.113, 4.796, 7.05], [2.876, 5.554, 6.756], [8.895, 7.682, 8.793], [7.115, 1.941, 9.751], [8.405, 2.662, 11.806], [5.698, 8.763, 12.9], [0.166, 8.884, 13.404], [1.695, 4.084, 12.523], [8.03, 8.326, 7.588], [5.813, 5.451, 10.36], [1.516, 6.285, 6.171], [4.748, 0.2, 15.465], [0.284, 9.408, 10.227], [4.183, 9.732, 8.087], [6.708, 0.626, 11.988], [0.881, 2.665, 5.955], [4.234, 6.1, 6.032], [9.314, 8.846, 9.829], [2.779, 6.392, 15.482], [4.884, 9.892, 10.578], [2.243, 6.907, 9.532], [3.01, 3.944, 6.562], [10.464, 6.344, 6.711], [6.355, 4.455, 5.348], [4.367, 0.51, 7.125], [9.855, 4.972, 11.551], [0.453, 0.462, 9.651], [6.403, 6.355, 9.174], [2.219, 2.569, 6.874], [7.271, 3.165, 5.762], [0.429, 2.026, 9.131], [5.88, 7.891, 9.088], [9.401, 7.14, 5.705], [5.075, 1.674, 8.028], [7.058, 2.008, 20.191], [9.14, 10.051, 23.454], [9.156, 9.446, 16.71], [7.824, 9.839, 19.588], [5.639, 8.587, 22.061], [9.276, 6.043, 19.742], [2.14, 0.81, 21.874], [2.14, 3.335, 22.062], [7.39, 0.844, 23.83], [6.176, 1.562, 16.248], [1.766, 2.454, 18.18], [5.764, 8.571, 18.973], [7.389, 7.468, 22.351], [3.888, 6.095, 23.822], [6.606, 10.387, 17.4], [5.595, 3.263, 19.568], [2.14, 10.052, 23.456], [3.891, 8.903, 23.882], [9.138, 0.804, 21.871], [5.851, 0.068, 19.255], [9.316, 1.519, 18.118], [0.55, 4.694, 19.814], [3.487, 10.207, 19.252], [5.201, 2.435, 14.666], [6.387, 5.263, 16.649], [3.89, 0.845, 23.826], [2.14, 8.585, 22.063], [7.99, 1.443, 15.291], [5.64, 6.061, 21.869], [2.062, 8.657, 19.294], [3.89, 2.22, 22.355], [9.14, 3.33, 22.066], [5.64, 4.804, 23.451], [7.387, 3.654, 23.881], [3.888, 7.471, 22.352], [10.282, 3.271, 18.506], [7.389, 8.902, 23.877], [2.323, 5.515, 19.853], [3.928, 2.206, 20.291], [0.391, 3.652, 23.881], [7.42, 6.963, 20.232], [5.641, 10.053, 23.454], [9.141, 8.582, 22.063], [0.387, 6.093, 23.831], [9.413, 0.484, 19.768], [3.536, 7.34, 20.152], [9.143, 6.054, 21.87], [2.236, 1.286, 19.669], [2.134, 6.059, 21.872], [3.89, 3.654, 23.88], [4.176, 4.806, 19.964], [7.689, 8.544, 17.756], [0.389, 7.465, 22.356], [1.805, 8.337, 17.466], [5.461, 6.649, 19.566], [0.744, 10.151, 19.585], [0.39, 8.901, 23.882], [7.389, 6.096, 23.822], [5.292, 1.911, 18.137], [2.139, 4.803, 23.454], [7.388, 2.217, 22.356], [9.141, 7.15, 18.123], [6.29, 4.999, 18.644], [0.39, 2.216, 22.355], [5.64, 3.337, 22.06], [1.606, 8.38, 13.926], [2.315, 5.379, 17.817], [0.301, 2.059, 20.287], [5.642, 0.811, 21.874], [9.14, 4.802, 23.454], [0.388, 0.842, 23.826], [0.691, 7.261, 20.151], [7.945, 5.165, 15.278], [10.15, 4.273, 16.7], [0.376, 9.515, 11.842], [0.018, 1.978, 15.657], [7.187, 3.345, 16.709], [7.246, 7.233, 13.804], [0.72, 1.75, 13.078], [6.889, 7.271, 16.434], [2.118, 3.288, 15.972], [10.202, 10.272, 14.185], [9.489, 0.525, 15.747], [0.099, 7.048, 16.136], [3.277, 8.867, 15.657], [4.579, 6.75, 17.6], [8.806, 3.57, 15.611], [2.838, 6.298, 13.028], [8.703, 4.303, 19.138], [9.475, 3.674, 13.824]]}, "structure_after_r2SCAN": {"cell_angstrom": [10.5, 10.5, 29.0], "elements": "O Si O O O O O O O O O O O Si Si Si O O Si Si O O O O Si Si O Si Si O Si O Si O O O O Si O Si Si O O O Si O O O O O Si O O O O O O O Si O Si O Si O O Si Si Si Si O O O O Hf O O O Hf O O O Hf O O Hf O O Hf Hf O O Hf O O O O Hf O O O O Hf Hf O Hf O Hf Hf O Hf O O O Hf O O Hf O O Hf O O O Hf Hf O Hf O O O O Hf Hf O O Hf O O O O O Hf O O O O O O O Sr Sr O Sr O Ti Sr Sr O Ti Sr O O", "tags": "100110001110111100110010000011100110110001111101011010011110000111001100121121222111221122211111122121222221211212221121221121112212211221112221111111111111111111", "positions_angstrom": [[4.2, 0.749, 12.835], [8.002, 7.991, 6.004], [7.133, 3.147, 7.375], [7.975, 6.539, 9.45], [1.357, 6.062, 10.397], [8.863, 3.274, 5.467], [6.727, 7.056, 5.617], [1.797, 2.548, 8.454], [9.868, 7.905, 13.619], [4.818, 5.64, 12.854], [3.534, 7.703, 10.022], [3.029, 1.208, 6.54], [2.86, 2.575, 13.996], [5.327, 10.262, 12.197], [0.684, 4.707, 11.089], [3.439, 6.193, 16.694], [7.755, 9.486, 5.342], [6.931, 1.698, 5.118], [5.782, 4.916, 11.861], [4.242, 1.823, 14.091], [6.109, 5.636, 7.75], [7.339, 0.576, 7.478], [0.433, 3.177, 10.379], [2.779, 5.827, 8.355], [5.842, 5.8, 6.163], [6.678, 1.872, 8.245], [9.803, 2.257, 7.923], [6.895, 0.259, 5.92], [4.571, 8.866, 9.45], [4.381, 4.894, 16.29], [8.668, 4.296, 12.359], [10.271, 7.116, 8.135], [10.006, 3.238, 6.604], [1.426, 8.499, 9.216], [5.728, 3.294, 11.57], [5.298, 10.439, 5.922], [7.33, 5.212, 12.414], [6.886, 2.186, 11.333], [10.113, 4.796, 7.05], [2.876, 5.554, 6.756], [8.895, 7.682, 8.793], [7.13, 1.978, 9.746], [8.304, 2.793, 11.838], [5.605, 9.017, 13.138], [0.321, 9.15, 13.251], [1.515, 4.478, 12.406], [8.03, 8.326, 7.588], [5.719, 5.56, 10.35], [1.516, 6.285, 6.171], [4.406, 0.989, 15.513], [0.381, 9.435, 10.071], [4.183, 9.732, 8.087], [6.641, 0.735, 11.981], [0.881, 2.665, 5.955], [4.234, 6.1, 6.032], [9.382, 8.844, 9.81], [2.745, 6.71, 15.341], [4.84, 9.879, 10.666], [2.198, 7.021, 9.394], [3.01, 3.944, 6.562], [10.464, 6.344, 6.711], [6.355, 4.455, 5.348], [4.367, 0.51, 7.125], [9.634, 5.11, 11.338], [0.422, 0.555, 9.699], [6.368, 6.395, 9.161], [2.219, 2.569, 6.874], [7.271, 3.165, 5.762], [0.411, 2.101, 9.142], [5.836, 7.93, 9.087], [9.401, 7.14, 5.705], [5.075, 1.674, 8.028], [7.11, 2.675, 20.133], [9.138, 10.606, 23.346], [9.169, 9.862, 16.352], [7.801, 10.38, 19.349], [5.638, 9.143, 21.953], [9.303, 6.64, 19.618], [2.138, 1.366, 21.766], [2.139, 3.891, 21.954], [7.389, 1.4, 23.722], [6.193, 2.034, 16.116], [1.754, 2.977, 18.098], [5.761, 8.991, 18.722], [7.387, 8.024, 22.243], [3.887, 6.65, 23.714], [6.533, 10.776, 17.11], [5.583, 3.742, 19.462], [2.139, 10.608, 23.348], [3.889, 9.458, 23.774], [9.136, 1.36, 21.763], [5.8, 0.47, 19.014], [9.245, 2.102, 18.131], [0.522, 5.222, 19.796], [3.552, 10.726, 19.2], [5.583, 2.723, 14.294], [6.261, 5.732, 16.548], [3.889, 1.4, 23.718], [2.139, 9.141, 21.955], [8.104, 1.996, 15.251], [5.639, 6.617, 21.761], [2.127, 9.196, 19.174], [3.888, 2.775, 22.247], [9.138, 3.886, 21.958], [5.638, 5.36, 23.343], [7.385, 4.21, 23.773], [3.887, 8.027, 22.244], [10.268, 3.788, 18.461], [7.387, 9.458, 23.769], [2.297, 6.04, 19.768], [3.897, 2.768, 20.183], [0.39, 4.207, 23.773], [7.422, 7.493, 20.116], [5.639, 10.609, 23.346], [9.14, 9.137, 21.955], [0.386, 6.648, 23.723], [9.413, 0.986, 19.676], [3.566, 7.873, 20.035], [9.142, 6.61, 21.762], [2.232, 1.802, 19.566], [2.133, 6.615, 21.764], [3.889, 4.21, 23.772], [4.165, 5.344, 19.831], [7.721, 9.023, 17.514], [0.388, 8.021, 22.248], [2.068, 8.846, 17.343], [5.476, 7.123, 19.474], [0.762, 10.681, 19.395], [0.389, 9.457, 23.774], [7.388, 6.651, 23.714], [5.347, 2.323, 18.054], [2.138, 5.359, 23.346], [7.387, 2.773, 22.248], [9.216, 7.753, 17.99], [6.295, 5.491, 18.542], [0.389, 2.772, 22.247], [5.638, 3.892, 21.952], [1.718, 9.012, 14.077], [2.22, 5.888, 17.724], [0.31, 2.568, 20.194], [5.641, 1.366, 21.766], [9.138, 5.358, 23.346], [0.386, 1.398, 23.718], [0.718, 7.803, 20.021], [7.834, 5.61, 15.186], [10.145, 4.42, 16.492], [0.744, 9.27, 11.63], [0.388, 1.863, 15.392], [7.054, 3.823, 16.615], [7.483, 7.541, 13.687], [0.907, 2.076, 12.856], [6.879, 7.728, 16.275], [2.012, 3.678, 15.835], [9.989, 10.584, 13.551], [9.537, 0.817, 15.26], [0.36, 7.672, 16.048], [3.821, 9.16, 15.527], [4.595, 7.11, 17.364], [8.661, 4.013, 15.495], [2.722, 6.632, 12.902], [8.735, 4.976, 18.86], [9.428, 4.009, 13.751]]}, "run_times": ["melt and quench of 2 cells with the learned potential PET-MAD, 64 runs (162 atoms): 2,042 to 5,028 s each on 4 vCPUs (AMD EPYC, Intel Xeon).", "r²SCAN relaxation, 128 runs (162 atoms): 118 to 1,230 s each on 16 vCPUs (AMD EPYC, Intel Xeon).", "HSE06 single point, 4 runs (162 atoms): 370 to 527 s each on 16 vCPUs (AMD EPYC)."]}